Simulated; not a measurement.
{"reaction": "Ti(iPr)4 → Ti(iPr)3 + iPr", "what": "Loss of iPr from tetraisopropyltitanium as a radical, in the gas", "ligands": {"iPr": "isopropyl"}, "about": "Each species is calculated as one uncharged molecule in vacuum, in its lowest form found, whatever its form in a real solid, liquid or vapour. Molecules are chosen to fill series, and some have never been made.", "series": ["Loss of iPr from M(iPr)4 as a radical, in the gas", "Loss of X from TiX4 as a radical, in the gas", "Loss of iPr from Ti(iPr)Z3 as a radical, in the gas"], "method": {"program": "The DFT code, in Gaussian basis sets, with all electrons and scalar relativity (X2C).", "structures": "Shapes, conformers and spins were searched with the learned potential OrbMol-v2. The lowest few of each spin were then relaxed in PBE0-D3(BJ), which also gave the harmonic vibrations. That used x2c-TZVPPall on C and H, and the energies' basis on other atoms.", "energies": "Single points on those structures, each with a search for lower electronic states, in x2c-TZVPPall (quadruple zeta from K on) with added diffuse functions, and with no counterpoise correction. Open shells are unrestricted, and so is a singlet where that lowers it. Each species has the spin that is lowest in ωB97M-V, which is the main method. ωB97M(2) is a double hybrid. Its second-order term can fail badly for a partly filled d shell, above all in the first row.", "CCSD(T)": "On restricted Hartree–Fock orbitals, in x2c-TZVPPall, plus MP2's change on going to x2c-QZVPPall with added diffuse functions. Hf to Hg instead have cc-pwCVTZ-PP and cc-pwCVQZ-PP, with core potentials. The valence is correlated, with any shells just under it, and the rest is frozen. It isn't extrapolated to a complete basis.", "thermal_terms": "An ideal gas at 1 bar, of rigid rotors with PBE0-D3(BJ)'s unscaled harmonic vibrations. The entropy of modes under about 100 cm⁻¹ is damped by Grimme's formula. Only one conformer counts, so entropies and free energies of floppy molecules are rough. All the methods share these terms, and the spin–orbit shift.", "charges_and_bond_orders": "Intrinsic charges and spin populations come from the DFT code's own form of intrinsic atomic orbitals, and bond orders are Wiberg–Mayer indices in similar orbitals.", "spin_orbit_coupling": "Only degenerate radicals' first-order lowering is counted, from their PBE0 orbitals, or for a free atom from the DFT code's built-in PBE atom."}, "check_against_measurements": "On 30 measured transition metals' bond enthalpies (nearly all to F, Cl or methyl, and none of them to Zr or Hf), ωB97M-V is off by a mean of 18 kJ/mol (4.8%), and passes the marks that were set beforehand. Its changes between like molecules are 23% off, and 47 of the 49 clear ones have the right sign. The other methods' mean errors are PBE0-D3(BJ) 3.7%, r²SCAN-D4 6.2%, ωB97M(2) 5.3%, CCSD(T) 3.8% on 25. CCSD(T)'s leaves out 1 case with a free Cu atom or opposed spins, withheld by a rule made after this check showed that such values can be far off.", "check_of_the_search": "Of 139 random reactions that were searched again, with 2.5 times the effort and other random starts, 0 of 263 species and 2 of 32 saddles came out over 4 kJ/mol lower. The largest fall in a barrier was 41 kJ/mol (13%). The reaction enthalpies moved by a mean of 0.1 kJ/mol (0.04%). That leaves out 1 whose repeat hadn't ended.", "products_less_reactants": {"enthalpy_at_298_K_kJ_per_mol": {"ωB97M-V": 231.3, "PBE0-D3(BJ)": 228.1, "r²SCAN-D4": 228.9, "ωB97M(2)": 243.1, "CCSD(T)": 253.2}, "agreement": "The 5 values agree on its sign. They span 25 kJ/mol, or 11% of ωB97M-V's.", "its_parts_kJ_per_mol": {"ωB97M-V electronic energy": 244.7, "spin–orbit shift": 0.0, "PBE0-D3(BJ) zero-point energy": -13.5, "heating to 298 K": 0.1}, "PBE0-D3(BJ)_entropy_at_298_K_J_per_mol_K": 192, "ωB97M-V_Gibbs_energy_at_1_bar_kJ_per_mol": {"298 K": 174, "500 K": 134, "700 K": 94}, "D3(BJ)_dispersion's_part_of_PBE0's_value_kJ_per_mol": 24.8}, "the_broken_bond_in_PBE0-D3(BJ)": {"ligand": "iPr", "distances_Å": {"Ti–C": 2.083}, "bond_order": 0.81, "relaxed_force_constant_N_per_m": 176, "ligand's_intrinsic_charge_e": -0.34, "ligand's_Bader_charge_e": -0.47, "electronic_energy_to_part_the_unrelaxed_fragments_kJ_per_mol": 288, "their_relaxation_afterwards_kJ_per_mol": {"the rest": -14, "the ligand": -32}}, "ceilings_on_the_rate": {"method": "A rough ceiling, as no path was searched: the equilibrium constant, times the rate at which the two products would rejoin if every collision of hard spheres 5 Å across did so, and at most kT/h. A barrier to rejoining, a change of spin or the need to line up makes the real rate lower, perhaps by powers of ten. It's the forward rate alone, in the high-pressure limit, so a small molecule at a reactor's pressure can be far slower, and a surface far faster. The rates aren't checked against measurements, and an error of 10 kJ/mol changes one 8-fold at 300 °C. The methods share their entropies, whose error can be tenfold too, and isn't in the spread.", "200 °C": {"log10_of_the_rate_per_s": {"ωB97M-V": -5.5, "PBE0-D3(BJ)": -5.2, "r²SCAN-D4": -5.3, "ωB97M(2)": -6.8, "CCSD(T)": -8.0}, "spread_across_methods_in_powers_of_ten": 2.8, "in_ωB97M-V": {"set_by": "the products' parting", "ΔH_kJ_per_mol": 230, "log10_of_the_prefactor_of_exp(−ΔH/RT)_per_s": 19.8}}, "300 °C": {"log10_of_the_rate_per_s": {"ωB97M-V": -1.1, "PBE0-D3(BJ)": -0.8, "r²SCAN-D4": -0.9, "ωB97M(2)": -2.2, "CCSD(T)": -3.1}, "spread_across_methods_in_powers_of_ten": 2.3, "in_ωB97M-V": {"set_by": "the products' parting", "ΔH_kJ_per_mol": 228, "log10_of_the_prefactor_of_exp(−ΔH/RT)_per_s": 19.7}}, "400 °C": {"log10_of_the_rate_per_s": {"ωB97M-V": 2.0, "PBE0-D3(BJ)": 2.3, "r²SCAN-D4": 2.2, "ωB97M(2)": 1.1, "CCSD(T)": 0.3}, "spread_across_methods_in_powers_of_ten": 2.0, "in_ωB97M-V": {"set_by": "the products' parting", "ΔH_kJ_per_mol": 227, "log10_of_the_prefactor_of_exp(−ΔH/RT)_per_s": 19.7}}}, "species": [{"species": "Ti(iPr)4", "name": "tetraisopropyltitanium", "formula": "C12H28Ti", "spin": "singlet", "starts_relaxed": {"by the learned potential": 32, "by DFT, until clearly higher": 2}, "in_PBE0-D3(BJ)": {"bonds_to_the_centre": [{"ligand": "iPr", "count": 4, "distances_Å": {"Ti–C": 2.083}, "bond_order": 0.81, "relaxed_force_constant_N_per_m": 176, "ligand's_intrinsic_charge_e": -0.34}], "angles_degrees": {"C–Ti–C": [108, 112]}, "centre's_charge_e": {"intrinsic": 1.36, "Bader": 1.88}, "dipole_moment_D": 0.0, "highest_filled_level_eV": -6.48, "orbital_gap_eV": 5.45, "zero_point_energy_kJ_per_mol": 962.8, "entropy_at_298_K_J_per_mol_K": 627, "strongest_harmonic_infrared_bands_[cm⁻¹,km/mol]": [[510, 157], [2967, 99], [3002, 522], [3063, 207], [3104, 102]], "atoms_Å": "Ti 0.000 0.000 0.000; C 0.128 0.380 -3.055; C 0.423 1.071 -1.736; C -0.231 2.442 -1.638; H -0.940 0.164 -3.164; H 0.411 1.004 -3.912; H 0.664 -0.567 -3.154; H 1.514 1.187 -1.621; H -1.319 2.372 -1.732; H 0.111 3.114 -2.436; H -0.017 2.944 -0.689; C -2.555 1.290 1.135; C -2.030 0.034 0.464; C -2.823 -0.336 -0.782; H -3.624 1.209 1.369; H -2.442 2.166 0.488; H -2.035 1.507 2.071; H -2.075 -0.807 1.177; H -2.448 -1.242 -1.267; H -3.881 -0.514 -0.552; H -2.795 0.467 -1.525; C 2.456 1.343 1.285; C 1.041 0.878 1.577; C 0.969 -0.045 2.785; H 2.917 1.818 2.161; H 3.103 0.506 1.006; H 2.492 2.069 0.469; H 0.399 1.756 1.761; H 1.581 -0.940 2.639; H 1.342 0.444 3.694; H -0.051 -0.378 3.001; C -0.034 -3.014 0.636; C 0.563 -1.982 -0.304; C 2.082 -2.056 -0.360; H 0.295 -4.031 0.385; H 0.269 -2.835 1.672; H -1.126 -3.013 0.611; H 0.161 -2.138 -1.319; H 2.516 -1.316 -1.040; H 2.526 -1.892 0.627; H 2.430 -3.040 -0.700"}}, {"species": "Ti(iPr)3", "name": "triisopropyltitanium", "formula": "C9H21Ti", "spin": "doublet", "⟨S²⟩_in_ωB97M-V": 0.756, "starts_relaxed": {"by the learned potential": 32, "by DFT, until clearly higher": 2}, "in_PBE0-D3(BJ)": {"bonds_to_the_centre": [{"ligand": "iPr", "count": 3, "distances_Å": {"Ti–C": 2.089}, "bond_order": 0.72, "relaxed_force_constant_N_per_m": 182, "ligand's_intrinsic_charge_e": -0.34}], "angles_degrees": {"C–Ti–C": [108, 122, 127]}, "centre's_charge_e": {"intrinsic": 1.08, "Bader": 1.59}, "centre's_intrinsic_spin_population": 1.05, "dipole_moment_D": 1.19, "highest_filled_level_eV": -4.45, "orbital_gap_eV": 3.77, "zero_point_energy_kJ_per_mol": 718.3, "entropy_at_298_K_J_per_mol_K": 532, "strongest_harmonic_infrared_bands_[cm⁻¹,km/mol]": [[555, 71], [2766, 57], [2990, 237], [3009, 106], [3062, 120]], "atoms_Å": "Ti 0.000 0.000 0.000; C 0.514 -2.421 -0.471; C 1.539 -1.412 -0.012; C 2.327 -0.805 -1.153; H 0.840 -3.049 -1.309; H -0.417 -1.947 -0.884; H 0.174 -3.063 0.342; H 2.149 -1.765 0.814; H 3.176 -0.224 -0.791; H 2.699 -1.544 -1.874; H 1.711 -0.109 -1.760; C 1.275 2.023 0.511; C 0.158 2.027 -0.520; C 0.528 2.643 -1.851; H 2.249 2.201 0.051; H 1.420 1.031 1.043; H 1.148 2.717 1.344; H -0.737 2.510 -0.110; H -0.292 2.555 -2.567; H 1.395 2.146 -2.296; H 0.780 3.710 -1.775; C -2.201 0.764 2.193; C -1.706 -0.249 1.183; C -2.436 -0.250 -0.147; H -2.157 1.782 1.794; H -3.241 0.592 2.505; H -1.587 0.748 3.096; H -1.691 -1.255 1.615; H -3.110 0.600 -0.261; H -2.983 -1.166 -0.377; H -1.750 -0.120 -1.051"}}, {"species": "iPr", "name": "isopropyl radical", "formula": "C3H7", "smiles": "C[CH]C", "spin": "doublet", "⟨S²⟩_in_ωB97M-V": 0.754}], "run_times": ["search over shapes, conformers and spins, with the learned potential OrbMol-v2, 3 runs (10 to 41 atoms): 12 to 444 s each on 4 vCPUs (AMD EPYC, Intel Xeon).", "PBE0-D3(BJ) relaxations and vibrations, in the DFT code, 2 runs (31 to 41 atoms): 518 to 584 s each on 16 vCPUs (AMD EPYC).", "single points in four functionals, with PBE0's charges and bond orders, in the DFT code, 2 runs (31 to 41 atoms): 364 to 493 s each on 16 vCPUs (AMD EPYC).", "PBE0-D3(BJ) relaxations and vibrations, in the DFT code (10 atoms): 15 s on 4 vCPUs (AMD EPYC).", "single points in four functionals, with PBE0's charges and bond orders, in the DFT code (10 atoms): 28 s on 4 vCPUs (AMD EPYC).", "CCSD(T) in a triple-zeta basis, and MP2 in a quadruple-zeta one, in the DFT code, 2 runs (31 to 41 atoms): 108 to 143 s each on one H200.", "CCSD(T) in a triple-zeta basis, and MP2 in a quadruple-zeta one, in the DFT code (10 atoms): 24 s on 8 vCPUs (AMD EPYC).", "PBE0-D3(BJ) single points of the two unrelaxed fragments, in the DFT code (31 atoms): 20 s on 16 vCPUs (AMD EPYC)."]}